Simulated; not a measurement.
{"title": "On MgCl₂(10-14), one Mg atom takes 1 en", "sort": "ligand addition", "process": "A model of a step in thermal atomic layer etching. Materials and reagents are varied systematically, so this pair needn't be a known or workable etch.", "surface": "MgCl₂(10-14). The reacting atom is one of the top Mg atoms, chosen for its low coordination. It starts with 5 Cl as neighbours, of which no Cl is terminal.", "notation": "Each energy is that of its equation's right side less the left, so it's negative where energy is released. What isn't in square brackets is a gas. en is ethylenediamine.", "series": [{"series": "On chlorides, heavier halides and chlorinated surfaces, a metal atom takes 1 en", "what_changes": "the surface", "here": "MgCl₂(10-14)"}, {"series": "On the (10-14) face of a dichloride of the CdCl₂ type, a metal atom takes 1 en", "what_changes": "the compound", "here": "MgCl₂"}, {"series": "On MgCl₂(10-14), one Mg atom takes 1 of a neutral base", "what_changes": "the ligand", "here": "en"}], "method": {"slab": "The slab was cut from the crystal, at r²SCAN+rVV10's lattice, as a stoichiometric and nonpolar one whose ending the learned potential PET-MAD chose. Both its sides were relaxed in r²SCAN+rVV10 before its lowest atoms were held. For this record DFT relaxed all but the 18 held atoms of the slab's 72 (Mg₂₄Cl₄₈), in a periodic cell of 13.03 by 13.03 Å at 113° (1.56 nm²) that is 27.5 Å high.", "dft": "Plane-wave PAW DFT in our DFT code, with a cutoff of 570 eV (around which the plane waves fade out), the Γ point alone, Gaussian smearing of 0.02 eV and a dipole correction. Each gas is one molecule in a box, at the same cutoff. Structures were converged on r²SCAN+rVV10's own forces, to 0.03 eV/Å unless a doubt says otherwise, by our optimiser, in which a learned potential only chooses the next point. Each energy is then a single point with a search for lower electronic states, magnetic ones included. The values in HSE06-D3(BJ), rev-vdW-DF2, RPBE and ωB97M-V are such single points on r²SCAN+rVV10's structures, and not those methods' own minima or saddles. RPBE has no dispersion term, so can put a state that dispersion binds, as it does a large adsorbed molecule, far too high.", "search": "Each changed surface was searched with the potential PET-MAD-S 1.6, learned from r²SCAN without spin, with D3(BJ) added, in 144 to 480 relaxations from random starts, short hot dynamics, ligands placed anew and hops of anions. Only forms in which every ligand is whole and bonded to the reacting atom, and no other metal atom has moved by over 1.6 Å, were counted. Those counts include a deeper search, from new starts and with more moves of anions, for the surface without its Mg atom and 2 Cl. The vacancy was also searched without the limit on moves, which gained 0.1 eV at most. Molecules' shapes and spins were searched with the learned potential OrbMol-v2. DFT relaxed the lowest one or few of each, and its own lowest is given. A lower form may exist.", "crystal": "The bulk crystal is MgCl₂ in the space group R-3m, relaxed in r²SCAN+rVV10, with a 7×7×7 mesh of k-points."}, "known_errors": ["This sort of step hasn't been checked against measurements on surfaces.", "A search with twice the effort and another seed led DFT to a form of one of the changed surfaces over 0.1 eV lower in 11 of 46 repeated cases (by up to 1.33 eV). Those repeats were made without any deeper search. On halides, slabs with 1.5 to 2.1 times the atoms changed 12 cases' energies by 0.076 eV on average (2.1% of their mean size), and by at most 0.22. VASP, on the same structures and where it found the same total moments, changed 26 cases' energies by 0.035 eV on average (1.3% of their mean size), and by at most 0.18. A finer k-mesh changed 24 cases' energies by 0.007 eV on average (0.2% of their mean size), and by at most 0.08.", "With two or more ligands on the atom, one search alone can miss a far lower form. ", "Molecules and crystals passed our check of the changes between like cases, against measured or tabulated enthalpies, which include the vibrations that these energies lack. r²SCAN+rVV10's mean errors, with their shares of the enthalpies' mean size, were 0.17 eV (5%) for 19 sublimations of halides, 0.10 eV (9%) for 13 gaseous dimers and adducts, 0.31 eV (33%) for 9 gas reactions that each exchange two to four F for Cl (half of it from InF₃ alone) and 0.33 eV (35%) for 4 reactions that form gaseous acetylacetonates. In the first two groups its values mostly lie above the enthalpies. On r²SCAN+rVV10's structures the four shares were 4, 8, 50 and 52% in HSE06-D3(BJ); 11, 10, 39 and 46% in rev-vdW-DF2; 43, 42, 41 and 53% in RPBE; 4, 5, 35 and 24% in ωB97M-V.", "Energies are electronic ones, extrapolated to no smearing, with no zero-point, thermal or entropy terms and no spin–orbit coupling. They hold for this slab and coverage, and the slab's size wasn't varied for this case.", "These are differences between minima. No barrier was calculated, nor any decomposition of the ligands, and each gas is the one written molecule, though some would condense or form larger ones."], "values": [{"quantity": "energy to take up the last ligand", "definition": "[the starting surface] + en → [the surface with 1 en on its Mg atom]", "eV": {"r²SCAN+rVV10": -1.94, "HSE06-D3(BJ)": -1.91, "rev-vdW-DF2": -1.76, "RPBE": -0.99, "ωB97M-V": -1.99}, "agreement": "The 4 methods with dispersion agree on the sign, and span 0.23 eV, or 12% of r²SCAN+rVV10's value. RPBE, without dispersion, has the same sign as r²SCAN+rVV10."}, {"quantity": "energy for the atom to leave with its ligands", "definition": "[the surface with 1 en on its Mg atom] → [the surface without its Mg atom and 2 Cl] + MgCl₂(en)", "eV": {"r²SCAN+rVV10": 3.0, "HSE06-D3(BJ)": 3.11, "rev-vdW-DF2": 2.72, "RPBE": 1.21, "ωB97M-V": 3.12}, "agreement": "The 4 methods with dispersion agree on the sign, and span 0.40 eV, or 13% of r²SCAN+rVV10's value. RPBE, without dispersion, has the same sign as r²SCAN+rVV10."}, {"quantity": "energy for the atom to leave as its plain halide", "definition": "[the starting surface] → [the surface without its Mg atom and 2 Cl] + MgCl₂", "eV": {"r²SCAN+rVV10": 3.39, "HSE06-D3(BJ)": 3.48, "rev-vdW-DF2": 3.07, "RPBE": 1.98, "ωB97M-V": 3.39}, "agreement": "The 4 methods with dispersion agree on the sign, and span 0.41 eV, or 12% of r²SCAN+rVV10's value. RPBE, without dispersion, has the same sign as r²SCAN+rVV10."}, {"quantity": "energy of the whole removal from this site", "definition": "[the starting surface] + en → [the surface without its Mg atom and 2 Cl] + MgCl₂(en)", "eV": {"r²SCAN+rVV10": 1.06, "HSE06-D3(BJ)": 1.21, "rev-vdW-DF2": 0.96, "RPBE": 0.22, "ωB97M-V": 1.13}, "agreement": "The 4 methods with dispersion agree on the sign, and span 0.25 eV, or 24% of r²SCAN+rVV10's value. RPBE, without dispersion, has the same sign as r²SCAN+rVV10."}, {"quantity": "energy of the whole removal from the bulk crystal", "definition": "[one Mg atom's share of the bulk crystal] + en → MgCl₂(en)", "eV": {"r²SCAN+rVV10": 0.39, "HSE06-D3(BJ)": 0.51, "rev-vdW-DF2": 0.3, "RPBE": -0.24, "ωB97M-V": 0.44}, "agreement": "The 4 methods with dispersion agree on the sign, and span 0.21 eV, or 54% of r²SCAN+rVV10's value. RPBE, without dispersion, has the opposite sign to r²SCAN+rVV10."}], "states": {"about": "All of these are r²SCAN+rVV10's, unless a key names another method. An atom's number is its place in the cell, and a bonded neighbour is any atom within about 1.3 times the sum of the covalent radii. A slab's gap and edges are those of the whole thin slab at its k-points, surface states and underside included, so they aren't the material's own. Where a molecule has no bound empty level, its LUMO is a state of its box. The dipole is the whole cell's, and is positive where its positive end is on top. Numbers differ from state to state. Positions are those of the reacting atom, its ligands and their bonded neighbours, or of the atoms around a vacancy, with the vacuum along +z.", "each": [{"state": "the starting surface", "formula": "Mg₂₄Cl₄₈", "bonded_neighbours_Å": {"Mg24": "Cl66 2.39, Cl61 2.39, Cl48 2.44, Cl58 2.56, Cl59 2.56"}, "bonds_that_tie_it_to_the_surface_Å": {"Mg24": [2.39, 2.39, 2.44, 2.56, 2.56]}, "bader_charges_e": {"Mg24": 1.74}, "gap_eV": {"r²SCAN+rVV10": 6.11, "HSE06-D3(BJ)": 6.69}, "band_edges_from_the_vacuum_eV": {"r²SCAN+rVV10": {"highest_filled": -7.84, "lowest_empty": -1.73}, "HSE06-D3(BJ)": {"highest_filled": -8.43, "lowest_empty": -1.74}}, "dipole_e_Å": 0.01, "positions_Å": "Mg24 9.83 1.74 13.87; Cl48 9.98 1.96 11.45; Cl58 9.31 4.24 13.98; Cl59 12.34 2.24 13.98; Cl61 10.53 -0.49 14.39; Cl66 7.51 1.51 14.39"}, {"state": "the surface with 1 en on its Mg atom", "formula": "Mg₂₄C₂H₈N₂Cl₄₈", "other_starts_relaxed_by_dft_lie_higher_by_eV": [0.48, 0.55, 0.66], "bonded_neighbours_Å": {"Mg24": "N76 2.18, Cl66 2.40, Cl61 2.46, Cl48 2.53, Cl58 2.59, Cl59 2.64"}, "bonds_that_tie_it_to_the_surface_Å": {"Mg24": [2.4, 2.46, 2.53, 2.59, 2.64]}, "ligands'_bonds_to_metal_atoms_Å": ["en: N73–Mg23 2.19, N76–Mg24 2.18"], "rise_from_its_starting_place_Å": 0.21, "bader_charges_e": {"Mg24": 1.74, "N73": -1.14, "N76": -1.14, "sum over the ligands": 0.03}, "gap_eV": {"r²SCAN+rVV10": 5.99, "HSE06-D3(BJ)": 6.49}, "band_edges_from_the_vacuum_eV": {"r²SCAN+rVV10": {"highest_filled": -6.62, "lowest_empty": -0.62}, "HSE06-D3(BJ)": {"highest_filled": -7.2, "lowest_empty": -0.71}}, "dipole_e_Å": 1.06, "positions_Å": "Mg23 6.90 3.77 14.09; Mg24 9.83 1.81 14.08; Cl48 10.01 1.96 11.56; Cl58 9.38 4.35 13.93; Cl59 12.44 2.22 14.01; Cl61 10.58 -0.51 14.41; Cl66 7.46 1.44 14.13; N73 7.11 4.00 16.26; C74 8.33 3.87 17.09; C75 8.89 2.45 17.16; N76 10.01 2.20 16.22; H77 6.73 4.94 16.39; H78 6.39 3.37 16.62; H79 8.12 4.20 18.11; H80 9.08 4.55 16.67; H81 8.10 1.73 16.93; H82 9.22 2.27 18.18; H83 10.72 2.92 16.34; H84 10.47 1.33 16.50"}, {"state": "en", "formula": "C₂H₈N₂", "other_starts_relaxed_by_dft_lie_higher_by_eV": [0.15], "bader_charges_e": {"N4": -1.04}}, {"state": "the surface without its Mg atom and 2 Cl", "formula": "Mg₂₃Cl₄₆", "bonded_neighbours_Å": {"Cl46": "Mg20 2.39, Mg17 2.39", "Cl63": "Mg23 2.30, Mg17 2.50", "Cl57": "Mg15 2.29, Mg20 2.50", "Mg17": "Cl46 2.39, Cl63 2.50, Cl49 2.51, Cl56 2.58, Cl44 2.59, Cl32 2.61", "Mg23": "Cl63 2.30, Cl62 2.34, Cl56 2.39, Cl54 2.40", "Mg15": "Cl57 2.29, Cl59 2.34, Cl47 2.39, Cl58 2.40", "Cl56": "Mg23 2.39, Mg14 2.50, Mg17 2.58", "Mg14": "Cl44 2.46, Cl31 2.47, Cl40 2.47, Cl56 2.50, Cl41 2.53, Cl54 2.54"}, "gap_eV": {"r²SCAN+rVV10": 5.61, "HSE06-D3(BJ)": 6.21}, "dipole_e_Å": 0.23, "positions_Å": "Mg14 6.40 6.47 11.41; Mg15 13.34 -0.01 13.90; Mg17 9.42 4.27 11.63; Mg23 6.79 4.21 13.86; Cl46 9.98 1.95 11.47; Cl56 6.86 4.01 11.48; Cl57 12.39 2.07 14.11; Cl63 9.07 4.16 14.10"}, {"state": "MgCl₂(en)", "formula": "MgC₂H₈N₂Cl₂", "bonded_neighbours_Å": {"Mg1": "N7 2.17, N4 2.17, Cl3 2.25, Cl2 2.25"}, "bader_charges_e": {"Mg1": 1.71, "Cl2": -0.88, "Cl3": -0.88, "N4": -1.15, "N7": -1.15}, "homo_lumo_gap_eV": {"r²SCAN+rVV10": 5.76, "HSE06-D3(BJ)": 6.07}, "positions_Å": "Mg1 9.51 9.19 8.33; Cl2 11.09 8.06 9.47; Cl3 9.15 11.05 7.12; N4 8.49 7.64 7.21; C5 7.09 7.64 7.69; C6 7.08 7.79 9.21; N7 7.75 9.05 9.58; H8 8.94 6.75 7.40; H9 8.52 7.79 6.21; H10 6.59 8.49 7.24; H11 6.55 6.74 7.41; H12 7.64 6.97 9.66; H13 6.05 7.73 9.58; H14 7.15 9.84 9.40; H15 7.96 9.05 10.57"}, {"state": "MgCl₂", "formula": "MgCl₂", "bonded_neighbours_Å": {"Mg1": "Cl3 2.17, Cl2 2.17"}, "bader_charges_e": {"Mg1": 1.7, "Cl3": -0.85}}]}, "run_times": ["r²SCAN+rVV10 relaxation in our DFT code, with the learned potential PET-MAD choosing the steps, 7 runs (69 to 84 atoms): 32 to 134 s each on 16 vCPUs (AMD EPYC, Intel Xeon).", "r²SCAN+rVV10 single point in our DFT code, with a search for lower electronic states, 7 runs (69 to 84 atoms): 41 to 137 s each on 16 vCPUs (AMD EPYC, Intel Xeon).", "search for low forms with the learned potential PET-MAD and D3(BJ), 5 runs (69 to 84 atoms): 631 to 1,214 s each on 16 vCPUs (AMD EPYC, Intel Xeon).", "search for low forms with the learned potential PET-MAD and D3(BJ) (72 atoms): 711 s on 32 vCPUs (AMD EPYC).", "rev-vdW-DF2 single point in our DFT code, with a search for lower electronic states, 4 runs (69 to 84 atoms): 30 to 68 s each on 16 vCPUs (AMD EPYC, Intel Xeon).", "RPBE single point in our DFT code, with a search for lower electronic states, 4 runs (69 to 84 atoms): 20 to 88 s each on 16 vCPUs (AMD EPYC, Intel Xeon).", "HSE06-D3(BJ) single point in our DFT code, with a search for lower electronic states, 3 runs (69 to 72 atoms): 12 to 16 s each on one H200.", "ωB97M-V single point in our DFT code, with a search for lower electronic states, 3 runs (69 to 72 atoms): 26 to 29 s each on one H200.", "HSE06-D3(BJ) single point in our DFT code, with a search for lower electronic states (84 atoms): 625 s on 16 vCPUs (Intel Xeon).", "ωB97M-V single point in our DFT code, with a search for lower electronic states (84 atoms): 1,615 s on 16 vCPUs (Intel Xeon).", "search for a molecule's low forms with the learned potential OrbMol-v2, 3 runs (3 to 15 atoms): 8 to 31 s each on 8 vCPUs (AMD EPYC, Intel Xeon).", "r²SCAN+rVV10 relaxation of a molecule in our DFT code, with the learned potential OrbMol-v2 choosing the steps, 4 runs (3 to 15 atoms): 14 to 69 s each on 16 vCPUs (AMD EPYC).", "r²SCAN+rVV10 single point of a molecule in our DFT code, with a search for lower electronic states, 4 runs (3 to 15 atoms): 36 to 145 s each on 8 vCPUs (AMD EPYC, Intel Xeon).", "rev-vdW-DF2 single point of a molecule in our DFT code, with a search for lower electronic states, 3 runs (3 to 15 atoms): 24 to 91 s each on 8 vCPUs (AMD EPYC, Intel Xeon).", "RPBE single point of a molecule in our DFT code, with a search for lower electronic states, 3 runs (3 to 15 atoms): 12 to 58 s each on 8 vCPUs (AMD EPYC, Intel Xeon).", "HSE06-D3(BJ) single point of a molecule in our DFT code, with a search for lower electronic states, 2 runs (3 to 12 atoms): 25 to 32 s each on 8 vCPUs (AMD EPYC).", "ωB97M-V single point of a molecule in our DFT code, with a search for lower electronic states, 2 runs (3 to 12 atoms): 52 to 86 s each on 8 vCPUs (AMD EPYC).", "HSE06-D3(BJ) single point of a molecule in our DFT code, with a search for lower electronic states (15 atoms): 31 s on 16 vCPUs (AMD EPYC).", "ωB97M-V single point of a molecule in our DFT code, with a search for lower electronic states (15 atoms): 441 s on 16 vCPUs (Intel Xeon).", "r²SCAN+rVV10 single point of the bulk crystal in our DFT code, with a search for lower electronic states (3 atoms): 4 s on 16 vCPUs (AMD EPYC).", "rev-vdW-DF2 single point of the bulk crystal in our DFT code, with a search for lower electronic states (3 atoms): 4 s on 16 vCPUs (AMD EPYC).", "RPBE single point of the bulk crystal in our DFT code, with a search for lower electronic states (3 atoms): 4 s on 16 vCPUs (AMD EPYC).", "HSE06-D3(BJ) single point of the bulk crystal in our DFT code, with a search for lower electronic states (3 atoms): 69 s on 16 vCPUs (AMD EPYC).", "ωB97M-V single point of the bulk crystal in our DFT code, with a search for lower electronic states (3 atoms): 16 s on one H200."]}